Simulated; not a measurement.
{"formula": "CrTa2O6", "space_group": "P4_2/mnm", "property": "plasma frequency and Fermi velocity", "method": {"name": "r²SCAN+U (U = 1 eV on Cr)", "program": "The DFT code and BoltzTraP2 26.3.1", "known_error": "In our tests on 28 metals, its plasma frequencies missed the measured ones by 13% in the median and were mostly too high, most of all in the magnets Fe and FeSn, at 1.7 and 2.6 times the measured."}, "notes": ["BoltzTraP2 interpolated the bands from 256 irreducible k-points. The sums over the Fermi surface are at 300 K, without spin–orbit coupling. The plasma frequency is Drude's, unscreened. All electrons are taken to have one mean free path λ, which isn't calculated. Correlations that make electrons heavier are left out.", "These figures depend on the U, and this method can leave a real Mott insulator metallic.", "These are the figures of the magnetic order that is given, and can change much with that order.", "The remaining notes are on the crystal's structure and ground state.", "r²SCAN+U can choose the wrong magnetic order, or give one to a crystal that really has none."], "caution": "The crystal's structure or ground state is in some doubt; see the notes after the results.", "values": {"plasma_frequency_eV": 1.84, "rms_fermi_velocity_1e5_m_per_s": 2.62, "resistivity_times_mean_free_path_1e-16_ohm_m2": 41.1, "lowest_plasma_frequency_eV": 0.98, "highest_plasma_frequency_eV": 2.14, "resistivity_times_mean_free_path_along_best_axis_1e-16_ohm_m2": 31.2, "resistivity_times_mean_free_path_along_worst_axis_1e-16_ohm_m2": 112, "spin_polarisation_of_current_percent": 100}, "structure": {"cell": {"a": 4.717, "c": 9.171}, "sites": [["Cr", "2a", 0, 0, 0], ["Ta", "4e", 0, 0, 0.3348], ["O", "4f", 0.3053, 0.3053, 0], ["O", "8j", 0.3007, 0.3007, 0.3293]], "relaxed_in": "r²SCAN+U (U = 1 eV on Cr)", "starting_structure": "a calculated one from the Materials Project"}, "ground_state": {"method": "r²SCAN+U", "program": "dft", "energy_above_hull_meV_per_atom": 27, "magnetic_order": "ferromagnetic", "kind_of_order_is_decided_in_this_method": false}, "notes_on_the_results": {"notes": ["The plasma frequency is 2.14 eV in the ab plane and 0.98 along c, with a root mean square of 1.84.", "The resistivity times λ is 31.2 × 10⁻¹⁶ Ω m² in the ab plane and 112 along c, with a harmonic mean of 41.1.", "The mean plasma frequency is 1.84 eV for the majority spin and 0.02 eV for the minority spin, which add in squares. In these sums the two spins have 0.21 and 0.00 states per eV and atom. With one relaxation time, the current's spin polarisation is 100%, in favour of the majority spin.", "The remaining notes are on the crystal's structure and ground state.", "The lowest calculated mixture of competing phases rests on the fitted energy of Cr, with which that metal's compounds are usually off by 0.1 eV for each of its atoms, and seldom by over 0.3. Alloys and other metal-rich compounds of Cr are left out in r²SCAN+U, and one of them might lower the mixture.", "The magnetic order is undecided, since the lowest states are too close to rank with confidence.", "The crystal comes out as a metal with its U, which suits insulators: a U favours moments, and an order of charges or orbitals that would open a gap can be missed."]}, "run_times": {"this_property": ["r²SCAN+U single point with band energies, 5 runs (18 atoms, 432 k-points, spin-polarised): from 37 s (bands at 320 k-points) to 77 s (bands at 256 k-points) on 16 vCPUs, summing to 4.2 min.", "BoltzTraP2, band interpolation and Boltzmann transport, 3 runs (18 atoms): from 3 s (9 bands, 256 irreducible k-points) to 5 s (9 bands, 108 irreducible k-points) on 4 vCPUs (Intel Xeon), summing to 12 s.", "Together these used 67 vCPU-minutes."]}}